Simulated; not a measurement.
{"formula": "Sc8SiAs3Te4", "space_group": "R-3m", "property": "electric field gradients and quadrupole couplings", "method": {"name": "r²SCAN", "program": "dft", "known_error": "In our tests on 74 crystals, 83 quadrupole couplings of various elements lay typically 10% from the measured ones, and within 25% four times in five, though small ones can be far off."}, "notes": ["The gradients are for atoms at rest. Vzz is the tensor's principal value of largest size. A coupling is the size of eQVzz/h, for the isotope's tabulated quadrupole moment Q (Stone, IAEA, INDC(NDS)-0833, 2021). A site's number counts its element's sites in the structure's order.", "Spin–orbit coupling is left out, which can move the gradients at and beside Te. In our tests it moved some heavy elements' by next to nothing, and Bi's in Bi₂Se₃ by over half."], "caution": "Some of these results are doubtful; see the notes after them.", "values": {"sites": {"Sc1": {"Vzz_1e21_V_per_m2": 0.24, "asymmetry": 0.0, "isotope": "45Sc", "quadrupole_coupling_size_MHz": 1.27, "highest_NQR_line_MHz": 0.271}, "Sc2": {"Vzz_1e21_V_per_m2": -0.83, "asymmetry": 0.13, "isotope": "45Sc", "quadrupole_coupling_size_MHz": 4.42, "highest_NQR_line_MHz": 0.945}, "Si": {"Vzz_1e21_V_per_m2": 0.32, "asymmetry": 0.0}, "As": {"Vzz_1e21_V_per_m2": 0.19, "asymmetry": 0.51, "Vzz_axis": "along c", "isotope": "75As", "quadrupole_coupling_size_MHz": 1.45, "highest_NQR_line_MHz": 0.759}, "Te1": {"Vzz_1e21_V_per_m2": 3.5, "asymmetry": 0.0}, "Te2": {"Vzz_1e21_V_per_m2": 3.75, "asymmetry": 0.44}}}, "structure": {"cell": {"a": 7.972, "c": 20.023}, "sites": [["Sc", "6c", 0, 0, 0.2618], ["Sc", "18h", 0.1643, 0.8357, 0.0716], ["Si", "3a", 0, 0, 0], ["As", "9e", 0.5, 0, 0], ["Te", "3b", 0, 0, 0.5], ["Te", "9d", 0.5, 0, 0.5]], "relaxed_in": "r²SCAN", "starting_structure": "a calculated one from the Alexandria database"}, "ground_state": {"method": "r²SCAN", "program": "dft", "energy_above_hull_meV_per_atom": 26, "magnetic_order": "none"}, "notes_on_the_results": {"notes": ["At As, a coarser mesh of k-points changes the gradient by 16%.", "By Löwdin's projections, As's p orbital along the axis of Vzz holds 1.41 electrons, and the two across it 1.39 each on average. These counts move charge from anions to cations, so they compare only between sites with like neighbours, and to about 0.03 electron. In our tests an imbalance of under 0.2 electron followed the gradient poorly.", "At Sc1, Sc2, Si, Te1 and Te2, a coarser mesh of k-points may change the gradient by up to a quarter, or by 0.04 × 10²¹ V/m² where it is small."]}, "run_times": {"this_property": ["r²SCAN single point with electric field gradients, 2 runs (16 atoms): 11 s (320 k-points) and 21 s (8×8×8 k-mesh) on 16 vCPUs (AMD EPYC).", "r²SCAN single point (16 atoms, 700 k-points): 36 s on 16 vCPUs (AMD EPYC).", "Together these used 18 vCPU-minutes."]}}